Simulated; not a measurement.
{"formula": "Co5Pt", "space_group": "Amm2", "property": "magnetic moments under pressure", "method": {"name": "r²SCAN, from cells of slightly less and more volume with the shape and atoms relaxed, at 0 K", "program": "dft", "known_error": "In our tests of r²SCAN on three strongly magnetic metals, the net moment's fall with pressure was within 12% of the measured one in two of them, but three times too small in YFe₂, and in 29 crystals whose d ln m/d ln V was 1 or more, another meta-GGA found no magnetic order in half, and typically differed by a factor of two in the rest."}, "notes": ["The values leave out spin–orbit coupling.", "The remaining notes are on the crystal's structure and ground state.", "r²SCAN puts the magnetic metals Cr, Fe and Co too low in energy beside many of their compounds, so one that has been made can seem unstable, most of all where that element is among its competing phases.", "r²SCAN can give a metal moments that are too large, or that the real one lacks, and can choose the wrong order."], "caution": "The crystal's structure or ground state is in some doubt; see the notes after the results.", "values": {"log_moment_slope_with_log_volume": 0.47, "hydrostatic_bulk_modulus_GPa": 227}, "structure": {"cell": {"a": 4.083, "b": 2.604, "c": 13.111}, "sites": [["Co", "2a", 0, 0, 0], ["Co", "2a", 0, 0, 0.3186], ["Co", "2a", 0, 0, 0.6589], ["Co", "2b", 0.5, 0, 0.2066], ["Co", "2b", 0.5, 0, 0.5507], ["Pt", "2b", 0.5, 0, 0.8791]], "relaxed_in": "r²SCAN", "starting_structure": "a calculated one from the Alexandria database"}, "ground_state": {"method": "r²SCAN", "program": "dft", "energy_above_hull_meV_per_atom": 66, "magnetic_order": "ferromagnetic"}, "notes_on_the_results": {"notes": ["With 2% less and more volume (steps of 0.02 in ln V), and the shape and atoms relaxed, in the same magnetic order, the pressure changes by +4.78 and −4.29 GPa, which is a bulk modulus of 227 GPa. Each 1% of volume changes a by 0.33%, b by 0.39% and c by 0.27%.", "The integral of the spin density's size, which is 1.87 μB per atom, changes by −0.96% when squeezed and by +0.91% when stretched, so d ln m/d ln V is 0.47. The net moment changes by −0.077 and +0.075 μB per formula unit.", "The remaining notes are on the crystal's structure and ground state.", "Another structure of this formula, one from Alexandria in space group P-62m, lies 20 meV per atom below the crystal."]}, "run_times": {"this_property": ["r²SCAN relaxation in a fixed cell, 8 runs (6 atoms, 1,260 k-points, spin-polarised): from 21 s to 77 s (both of those: 3 steps) on 16 vCPUs, summing to 6.7 min."]}}